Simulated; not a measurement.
{"formula": "CaMgAl", "space_group": "Amm2", "property": "electric field gradients and quadrupole couplings", "method": {"name": "r²SCAN", "program": "dft", "known_error": "In our tests on 74 crystals, 83 quadrupole couplings of various elements lay typically 10% from the measured ones, and within 25% four times in five, though small ones can be far off."}, "notes": ["The gradients are for atoms at rest. Vzz is the tensor's principal value of largest size. A coupling is the size of eQVzz/h, for the isotope's tabulated quadrupole moment Q (Stone, IAEA, INDC(NDS)-0833, 2021). A site's number counts its element's sites in the structure's order."], "caution": "Some of these results are doubtful; see the notes after them.", "values": {"sites": {"Ca1": {"Vzz_1e21_V_per_m2": -0.29, "asymmetry": 0.79, "isotope": "43Ca", "quadrupole_coupling_size_MHz": 0.283, "highest_NQR_line_MHz": 0.057}, "Ca2": {"Vzz_1e21_V_per_m2": 1.03, "asymmetry": 0.31, "isotope": "43Ca", "quadrupole_coupling_size_MHz": 1.01, "highest_NQR_line_MHz": 0.215}, "Mg1": {"Vzz_1e21_V_per_m2": -0.25, "asymmetry": 0.12, "isotope": "25Mg", "quadrupole_coupling_size_MHz": 1.18, "highest_NQR_line_MHz": 0.354}, "Mg2": {"Vzz_1e21_V_per_m2": 0.26, "asymmetry": 0.39, "isotope": "25Mg", "quadrupole_coupling_size_MHz": 1.24, "highest_NQR_line_MHz": 0.362}, "Al1": {"Vzz_1e21_V_per_m2": 0.72, "asymmetry": 0.15, "Vzz_axis": "along c", "isotope": "27Al", "quadrupole_coupling_size_MHz": 2.57, "highest_NQR_line_MHz": 0.766}, "Al2": {"Vzz_1e21_V_per_m2": 0.99, "asymmetry": 0.6, "Vzz_axis": "along c", "isotope": "27Al", "quadrupole_coupling_size_MHz": 3.5, "highest_NQR_line_MHz": 0.988}, "Al3": {"Vzz_1e21_V_per_m2": -1.3, "asymmetry": 0.89, "Vzz_axis": "along a", "isotope": "27Al", "quadrupole_coupling_size_MHz": 4.62, "highest_NQR_line_MHz": 1.24}}}, "structure": {"cell": {"a": 9.568, "b": 5.933, "c": 10.277}, "sites": [["Ca", "4c", 0.1944, 0, 0], ["Ca", "4c", 0.3237, 0, 0.3353], ["Mg", "4c", 0.2613, 0, 0.6633], ["Mg", "4d", 0, 0.2464, 0.2514], ["Al", "2a", 0, 0, 0.4962], ["Al", "2b", 0.5, 0, 0.8401], ["Al", "4e", 0.5, 0.2396, 0.0803]], "relaxed_in": "r²SCAN", "starting_structure": "a calculated one from the Alexandria database"}, "ground_state": {"method": "r²SCAN", "program": "dft", "energy_above_hull_meV_per_atom": 26, "magnetic_order": "none"}, "notes_on_the_results": {"notes": ["At Al1, a coarser mesh of k-points changes the gradient by 12%.", "At Al2, a coarser mesh of k-points changes the gradient by 14%.", "At Al3, a coarser mesh of k-points changes the gradient by 7%.", "By Löwdin's projections, Al1's p orbital along the axis of Vzz holds 1.06 electrons, and the two across it 1.10 each on average; Al2's p orbital along the axis of Vzz holds 0.71 electrons, and the two across it 0.97 each on average; Al3's p orbital along the axis of Vzz holds 1.12 electrons, and the two across it 0.80 each on average. These counts move charge from anions to cations, so they compare only between sites with like neighbours, and to about 0.03 electron. In our tests such counts followed large changes of a gradient, but not always those of about 10%.", "At Ca1, Ca2, Mg1 and Mg2, a coarser mesh of k-points may change the gradient by up to a quarter, or by 0.04 × 10²¹ V/m² where it is small.", "Where the asymmetry is near 1, Vzz's sign and axis say little."]}, "run_times": {"this_property": ["r²SCAN single point with electric field gradients, 2 runs (12 atoms): 9 s (320 k-points) and 18 s (847 k-points) on 16 vCPUs (AMD EPYC).", "r²SCAN single point (12 atoms, 320 k-points): 14 s on 16 vCPUs (AMD EPYC).", "Together these used 11 vCPU-minutes."]}}